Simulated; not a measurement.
{"formula": "AgCu2F6", "space_group": "P2_1/c", "property": "electric field gradients and quadrupole couplings", "method": {"name": "r²SCAN+U (U = 3 eV on Cu)", "program": "dft", "known_error": "In our tests on 74 crystals, none a known magnet or with a U, 83 quadrupole couplings lay typically 10% from the measured ones, but small ones can be far off, and in four salts with nearly degenerate d orbitals Fe's Mössbauer splittings were mostly 1.6 to 3 times too large."}, "notes": ["The gradients are for atoms at rest. Vzz is the tensor's principal value of largest size. A coupling is the size of eQVzz/h, for the isotope's tabulated quadrupole moment Q (Stone, IAEA, INDC(NDS)-0833, 2021). A site's number counts its element's sites in the structure's order.", "The gradients are those of the magnetic state, whose order, uneven filling of the orbitals or slight distortion can give a site a gradient or an asymmetry that the structure's symmetry forbids. Where it makes a site's atoms differ, the largest is given. An NQR line leaves out the hyperfine field of that order, which would split it.", "The remaining notes are on the crystal's structure and ground state.", "r²SCAN+U can choose the wrong magnetic order, or give one to a crystal that really has none.", "Where Cu is beyond divalent, the gap and the moments can be false: r²SCAN with a U gave both to LaCuO₃, whose films are paramagnetic metals (Wang et al., arXiv:2504.07369, 2025).", "With a U, an order of the d orbitals can distort a crystal far more than it really does."], "caution": "Some of these results are doubtful; see the notes after them.", "values": {"sites": {"Ag": {"Vzz_1e21_V_per_m2": -16.8, "asymmetry": 0.11}, "Cu": {"Vzz_1e21_V_per_m2": -21.7, "asymmetry": 0.06, "Vzz_axis": "at 87° to its shortest bond (to F)", "isotope": "63Cu", "quadrupole_coupling_size_MHz": 115, "highest_NQR_line_MHz": 57.7}, "F1": {"Vzz_1e21_V_per_m2": 11.3, "asymmetry": 0.91}, "F2": {"Vzz_1e21_V_per_m2": 11.4, "asymmetry": 0.84}, "F3": {"Vzz_1e21_V_per_m2": 12.1, "asymmetry": 0.63}}}, "structure": {"cell": {"a": 4.741, "b": 4.666, "c": 10.756, "beta": 108.13}, "sites": [["Ag", "2a", 0, 0, 0], ["Cu", "4e", 0.3366, 0.0042, 0.3306], ["F", "4e", 0.0572, 0.2044, 0.834], ["F", "4e", 0.2857, 0.6726, 0.984], ["F", "4e", 0.4138, 0.1963, 0.1871]], "relaxed_in": "r²SCAN+U (U = 3 eV on Cu)", "starting_structure": "a calculated one from the Alexandria database"}, "ground_state": {"method": "r²SCAN+U", "program": "dft", "energy_above_hull_meV_per_atom": 16, "magnetic_order": "antiferromagnetic"}, "notes_on_the_results": {"notes": ["Among the atoms of Cu, Vzz lies along 2 different directions.", "By Löwdin's projections, Cu's d orbitals hold 9.15 electrons, and dxy + dx²−y² − (dxz + dyz)/2 − dz² is −0.77, with z along the axis of Vzz. These counts move charge from anions to cations, so they compare only between sites with like neighbours, and to about 0.03 electron. A positive imbalance makes Vzz more positive, but uneven p orbitals, which aren't counted, often outweigh it.", "Where the asymmetry is near 1, Vzz's sign and axis say little.", "The remaining notes are on the crystal's structure and ground state.", "The crystal's relaxation began in space group P4_2/mnm with 18 atoms in the primitive cell, and didn't keep that symmetry.", "In rougher runs, whose k-points may differ, another magnetic order lies only 2.0 meV per Ag or Cu atom above the one that is given, and has a gap in r²SCAN+U that is about 0.3 eV narrower.", "The electrons with a U may settle in several states, and this is the lowest that a search found in this cell.", "The crystal has moments on Ag, which has no U, and in our tests on such compounds the gap in r²SCAN+U was typically a third of HSE06's."]}, "run_times": {"this_property": ["r²SCAN+U single point with electric field gradients (36 atoms, 128 k-points, spin-polarised): 57 s on 16 vCPUs (AMD EPYC).", "r²SCAN+U single point (36 atoms, 128 k-points, spin-polarised): 79 s on 16 vCPUs (AMD EPYC).", "Together these used 36 vCPU-minutes."]}}